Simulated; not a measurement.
{"formula": "BaGeF6", "space_group": "R-3m", "property": "elastic stiffness", "method": {"name": "r²SCAN, from the stresses under strains of about 1% with the atoms relaxed, at 0 K", "program": "dft", "known_error": "In our tests of r²SCAN on semiconductors and insulators without moments, the bulk modulus was typically 6% from the measured one (167 crystals), and the shear modulus 4%, mostly too high (57)."}, "notes": ["The constants are the independent ones, in Voigt's notation, with x along a and y in the plane of a and b.", "The first three moduli are a polycrystal's, as Hill's means of Reuss's and Voigt's bounds, and they give the sound speeds and the Debye temperature. The hydrostatic bulk modulus is a single crystal's, in the limit of zero pressure. The minimum conductivity is Cahill's estimate of what vibrations alone would carry in the same solid fully disordered, at high temperature, and isn't the crystal's.", "An elastically stable crystal can still have unstable vibrations.", "The remaining notes are on the crystal's structure and ground state.", "A crystal with this formula and space group has been made, but this one began from another, predicted structure, and needn't have the same arrangement of atoms.", "The gap of a halide in r²SCAN is typically 25 to 35% too narrow, by our tests."], "caution": "Some of these results are doubtful; see the notes after them.", "values": {"bulk_modulus_GPa": 49.4, "shear_modulus_GPa": 16.2, "young_modulus_GPa": 43.7, "poisson_ratio": 0.35, "elastically_stable": true, "elastic_constants_GPa": {"C11": 90.9, "C12": 35.7, "C13": 25.1, "C33": 91.4, "C44": 7.8, "C14": -6.8}, "density_g_per_cm3": 4.74, "hydrostatic_bulk_modulus_GPa": 49.3, "bulk_modulus_bounds_GPa": [49.3, 49.4], "shear_modulus_bounds_GPa": [11.2, 21.1], "universal_anisotropy_index": 4.4, "bulk_over_shear_modulus": 3.05, "young_moduli_along_x_y_z_GPa": [62.6, 62.6, 81.4], "linear_compressibilities_along_x_y_z_per_TPa": [6.43, 6.43, 7.41], "longitudinal_sound_speed_km_per_s": 3.87, "transverse_sound_speed_km_per_s": 1.85, "mean_sound_speed_km_per_s": 2.08, "debye_temperature_K": 256, "minimum_lattice_thermal_conductivity_W_per_m_K": 0.72}, "measured": ["Measured: density 4.56 g/cm³."], "structure": {"cell": {"a": 5.215, "c": 14.466}, "sites": [["Ba", "3a", 0, 0, 0], ["Ge", "3b", 0, 0, 0.5], ["F", "18h", 0.1608, 0.8392, 0.4271]], "relaxed_in": "r²SCAN", "starting_structure": "a calculated one from the Alexandria database"}, "ground_state": {"method": "r²SCAN", "program": "dft", "energy_above_hull_meV_per_atom": 63, "magnetic_order": "none"}, "notes_on_the_results": {"notes": ["The crystal is so anisotropic that its polycrystal's shear modulus, and what follows from that, is only a rough guide.", "The remaining notes are on the crystal's structure and ground state.", "The crystal lies 63 meV per atom above another structure of this formula, a measured one (COD 1010206) in space group R-3m too but with its atoms arranged differently."]}, "run_times": {"this_property": ["r²SCAN relaxation in a fixed cell for the elastic constants, 4 runs (8 atoms, 196 k-points, 3 steps): 8 to 11 s each on 16 vCPUs (Intel Xeon), summing to 37 s.", "r²SCAN relaxation in a fixed cell for the elastic constants (8 atoms, 196 k-points, 2 steps): 19 s on 4 vCPUs (Intel Xeon).", "Together these used 11 vCPU-minutes."]}}